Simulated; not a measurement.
{"formula": "SrIn6Sn2", "space_group": "P-3m1", "property": "plasma frequency and Fermi velocity", "method": {"name": "r²SCAN", "program": "The DFT code and BoltzTraP2 26.3.1", "known_error": "In our tests on 28 metals, its plasma frequencies missed the measured ones by 13% in the median and were mostly too high, most of all in the magnets Fe and FeSn, at 1.7 and 2.6 times the measured."}, "notes": ["BoltzTraP2 interpolated the bands from 5516 irreducible k-points. The sums over the Fermi surface are at 300 K, without spin–orbit coupling. The plasma frequency is Drude's, unscreened. All electrons are taken to have one mean free path λ, which isn't calculated. Correlations that make electrons heavier are left out.", "The remaining notes are on the crystal's structure and ground state.", "r²SCAN puts grey tin, the reference for Sn, about 0.1 eV per atom too far below white tin, the metal (against the real difference in Mehl et al., arXiv:2010.07168). So a metal's formation energy can be about 0.1 eV too high for each Sn atom, as our fit to measured intermetallics also finds, with a wide scatter. That changes its energy above the hull only where elemental Sn is a competing phase."], "values": {"plasma_frequency_eV": 5.66, "rms_fermi_velocity_1e5_m_per_s": 9.91, "resistivity_times_mean_free_path_1e-16_ohm_m2": 16.8, "lowest_plasma_frequency_eV": 2.99, "highest_plasma_frequency_eV": 6.6, "resistivity_times_mean_free_path_along_best_axis_1e-16_ohm_m2": 12.8, "resistivity_times_mean_free_path_along_worst_axis_1e-16_ohm_m2": 45.4}, "structure": {"cell": {"a": 5.389, "c": 9.906}, "sites": [["Sr", "1a", 0, 0, 0], ["In", "2c", 0, 0, 0.3486], ["In", "2d", "1/3", "2/3", 0.1918], ["In", "2d", "1/3", "2/3", 0.5115], ["Sn", "2d", "1/3", "2/3", 0.813]], "relaxed_in": "r²SCAN", "starting_structure": "a calculated one from the Alexandria database"}, "ground_state": {"method": "r²SCAN", "program": "dft", "energy_above_hull_meV_per_atom": 58, "magnetic_order": "none"}, "notes_on_the_results": {"notes": ["The plasma frequency is 6.60 eV in the ab plane and 2.99 along c, with a root mean square of 5.66. On their own k-mesh, these sums have 0.35 states per eV and atom at the Fermi level.", "The resistivity times λ is 12.8 × 10⁻¹⁶ Ω m² in the ab plane and 45.4 along c, with a harmonic mean of 16.8."]}, "run_times": {"this_property": ["r²SCAN single point with band energies (9 atoms, 243 k-points, bands at 44 k-points): 20 s on 4 vCPUs (AMD EPYC).", "r²SCAN single point with band energies, 12 runs (9 atoms, 243 k-points): from 12 s (bands at 107 k-points) to 52 s (bands at 2,004 k-points) on 16 vCPUs, summing to 5.8 min.", "BoltzTraP2, band interpolation and Boltzmann transport, 5 runs (9 atoms, 9 bands): from 14 s (44 irreducible k-points) to 59 s (2,004 irreducible k-points) on 4 vCPUs (AMD EPYC), summing to 2.5 min.", "BoltzTraP2, band interpolation and Boltzmann transport (9 atoms, 9 bands, 5,516 irreducible k-points): 2.1 min on 32 vCPUs (AMD EPYC).", "Together these used 2.9 vCPU-hours."]}}